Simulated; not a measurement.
{"formula": "Ho2SiO4Se", "space_group": "Pbcm", "property": "electric field gradients and quadrupole couplings", "method": {"name": "r²SCAN", "program": "our DFT code", "known_error": "In our tests on 74 crystals, 83 quadrupole couplings of various elements lay typically 10% from the measured ones, and within 25% four times in five, though small ones can be far off."}, "notes": ["The gradients are for atoms at rest. Vzz is the tensor's principal value of largest size. A coupling is the size of eQVzz/h, for the isotope's tabulated quadrupole moment Q (Stone, IAEA, INDC(NDS)-0833, 2021). A site's number counts its element's sites in the structure's order.", "Any hyperfine field from the 4f moments of Ho is left out.", "The remaining notes are on the crystal's structure and ground state.", "Ho is calculated as trivalent, with its 4f electrons held in the core, so their moment and levels are left out. Its PAW file is pslibrary's, regenerated with an added f projector that was set by agreement with VASP.", "The gap in r²SCAN is usually too narrow, but the 4f levels that are left out, above all Pr's and Tb's, can really lie inside a wide gap, and make the real one narrower still."], "caution": "Some of these results are doubtful; see the notes after them.", "structure": {"cell": {"a": 5.971, "b": 6.891, "c": 10.724}, "sites": [["Ho", "4c", 0.1079, 0.25, 0], ["Ho", "4d", 0.3684, 0.5283, 0.25], ["Si", "4c", 0.6125, 0.25, 0], ["O", "8e", 0.2236, 0.5682, 0.0319], ["O", "8e", 0.4451, 0.2407, 0.6208], ["Se", "4d", 0.0756, 0.8731, 0.25]], "relaxed_in": "r²SCAN", "starting_structure": "a calculated one from the Materials Project"}, "values": {"sites": {"Ho1": {"Vzz_1e21_V_per_m2": null}, "Ho2": {"Vzz_1e21_V_per_m2": null}, "Si": {"Vzz_1e21_V_per_m2": 2.36, "asymmetry": 0.14}, "O1": {"Vzz_1e21_V_per_m2": 4.33, "asymmetry": 0.16, "Vzz_axis": "towards a neighbouring Si", "isotope": "17O", "quadrupole_coupling_size_MHz": 2.68, "highest_NQR_line_MHz": 0.801}, "O2": {"Vzz_1e21_V_per_m2": 3.63, "asymmetry": 0.17, "Vzz_axis": "towards a neighbouring Si", "isotope": "17O", "quadrupole_coupling_size_MHz": 2.25, "highest_NQR_line_MHz": 0.67}, "Se": {"Vzz_1e21_V_per_m2": 4.63, "asymmetry": 0.89}}}, "ground_state": {"method": "r²SCAN", "program": "our DFT code", "energy_above_hull_meV_per_atom": 0, "magnetic_order_without_4f_moments": "none"}, "notes_on_the_results": {"notes": ["In 10²¹ V/m², Vzz comes out as +23.3 (asymmetry 0.19) at Ho1 and +15.8 (asymmetry 0.50) at Ho2. That isn't given as a value, since the 4f electrons are frozen as a round shell, which leaves out their own gradient.", "By Löwdin's projections, O1's p orbital along the axis of Vzz holds 1.63 electrons, and the two across it 1.73 each on average; O2's p orbital along the axis of Vzz holds 1.64 electrons, and the two across it 1.72 each on average. These counts move charge from anions to cations, so they compare only between sites with like neighbours, and to about 0.03 electron. In our tests an imbalance of under 0.2 electron followed the gradient poorly.", "Where the asymmetry is near 1, Vzz's sign and axis say little."]}, "run_times": {"this_property": ["Our DFT code, r²SCAN single point with electric field gradients (32 atoms, 90 k-points): 13 s on 16 vCPUs (AMD EPYC).", "Our DFT code, r²SCAN single point (32 atoms, 90 k-points): 19 s on 16 vCPUs (AMD EPYC).", "Together these used 8.5 vCPU-minutes."]}}